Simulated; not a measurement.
{"formula": "Cs3InV2Cl9", "space_group": "C2/m", "property": "effective masses", "method": {"name": "r²SCAN+U+rVV10 without spin–orbit coupling or phonons, as the bare bands' conductivity masses, averaged over each edge's carriers at 300 K", "program": "The DFT code and BoltzTraP2 26.3.1"}, "notes": ["A carrier's mass is the harmonic mean over directions.", "The distance to the next band is the least at one k-point, among the states within 0.1 eV of the edge.", "Spin–orbit coupling on its heavy atoms can change the masses markedly.", "The moments are held in their order, which a real crystal may have lost at 300 K. Another order, even of nearly the same energy, can halve or double a heavy mass.", "Values are capped at 50 mₑ. A heavier mass is only rough, and the interpolation's noise can make it far too light.", "These masses can depend strongly on the U, and with the same U two codes differed by a quarter in one of our tests. Real carriers in such a crystal may hop as small polarons, which are left out.", "The remaining notes are on the crystal's structure and ground state.", "In our tests on five chlorides and bromides, the gap in r²SCAN with a U was up to 1.5 eV too narrow.", "r²SCAN+U+rVV10 can choose the wrong magnetic order, or give one to a crystal that really has none.", "With a U, an order of the d orbitals can distort a crystal far more than it really does."], "caution": "Some of these results are doubtful; see the notes after them.", "structure": {"cell": {"a": 12.574, "b": 7.337, "c": 9.226, "beta": 90.48}, "sites": [["Cs", "2a", 0, 0, 0], ["Cs", "4i", 0.3325, 0, 0.34], ["In", "2c", 0, 0, 0.5], ["V", "4i", 0.3354, 0, 0.8501], ["Cl", "2b", 0, 0.5, 0], ["Cl", "4e", 0.25, 0.25, 0], ["Cl", "4i", 0.1796, 0, 0.7012], ["Cl", "8j", 0.0895, 0.2694, 0.3023]], "relaxed_in": "r²SCAN+U+rVV10 (U = 1 eV on V)", "starting_structure": "a calculated one from the Alexandria database"}, "values": {"electron_mass_mₑ": 29, "electron_masses_by_direction_mₑ": {"at 18° from [101]": 11, "along b": "over 50", "along [10−1]": "over 50"}, "electron_density_of_states_mass_mₑ": 11, "effective_density_of_conduction_states_at_300_K_per_cm3": 9e+20, "distance_to_the_next_conduction_band_of_its_spin_eV": 1.86, "hole_mass_mₑ": 40, "hole_masses_by_direction_mₑ": {"along a": 19, "along b": "over 50", "normal to the ab plane": "over 50"}, "hole_density_of_states_mass_mₑ": 9.9, "effective_density_of_valence_states_at_300_K_per_cm3": 7.8e+20, "distance_to_the_next_valence_band_of_its_spin_eV": 0.07}, "ground_state": {"method": "r²SCAN+U+rVV10", "program": "dft", "energy_above_hull_meV_per_atom": 108, "magnetic_order": "antiferromagnetic"}, "notes_on_the_results": {"notes": ["Electrons: 10.9 mₑ at 18° from [101], 100 along b and 350 along [10−1], with a harmonic mean of 28.7. Their density-of-states mass, with all bands and valleys, is 10.9 mₑ. At the edge's own wavevector, the next band of its spin lies 2.18 eV higher. Among the states within 0.1 eV of the edge, that vertical distance falls to about 1.86 eV.", "Holes: 19.1 mₑ along a, 63 along b and 130 normal to the ab plane, with a harmonic mean of 39.6. Their density-of-states mass, with all bands and valleys, is 9.89 mₑ. At the edge's own wavevector, the next band of its spin lies 0.24 eV lower. Among the states within 0.1 eV of the edge, that vertical distance falls to about 0.07 eV.", "The gap of these bands, 0.19 eV, is well under HSE06's, 0.94, but HSE06 can overstate the gaps of such compounds, so either may be the nearer.", "The real crystal may be a metal, without these band edges.", "The magnetic cell is twice as large as the crystal's primitive cell. That folds the bands, so the next band can be the same one, brought from another wavevector.", "The remaining notes are on the crystal's structure and ground state.", "The crystal's relaxation began in space group P-3m1 with 15 atoms in the primitive cell, and didn't keep that symmetry."], "on_the_method": {"known_error": "We have no test on magnets or on bands as narrow as its electrons' and holes', whose masses depend strongly on the functional and the U, and whose real carriers often hop as small polarons."}}, "run_times": {"this_property": ["r²SCAN+U+rVV10 single point with band energies, 5 runs (30 atoms, 144 k-points, spin-polarised): from 81 s (bands at 23 k-points) to 8.0 min (bands at 320 k-points) on 16 vCPUs (Intel Xeon), summing to 21 min.", "BoltzTraP2, band interpolation and Boltzmann transport (30 atoms, 8 bands, 129 irreducible k-points): 4 s on 4 vCPUs (AMD EPYC).", "Together these used 5.7 vCPU-hours."]}}